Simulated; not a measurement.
{"formula": "Al2SnO(BO3)2", "space_group": "R32", "property": "Seebeck coefficient against doping and temperature", "of": {"carriers": "electrons"}, "method": {"name": "Boltzmann equation at a constant relaxation time, on HSE06's bands with spin–orbit coupling, as our own script fitted them to its levels and r²SCAN's", "program": "The DFT code and BoltzTraP2 26.3.1", "known_error": "In our only tests with gaps over 1 eV in r²SCAN, on three oxides and TiCoSb, whose gaps reach 2.2 eV, it fell short of all 14 measured coefficients, typically by a third. Our checks add no k-points between the lines that a note describes, so a value can occasionally be off by several times what they show, above all where many bands cross near an edge, as in a supercell."}, "notes": ["Each mass is that of one parabolic band with as many electrons and the same conductivity or Seebeck coefficient.", "The values without an axis are for grains of all orientations side by side.", "While one sign of carrier conducts, the coefficient depends on how the relaxation time changes with energy, and not on its length. The second set of values has scattering in proportion to the density of states, which in doped crystals missed measurements by more, nearly always falling short, and sometimes had the wrong sign.", "The highest power factor is sought among the dopings of 10¹⁷ to 10²¹ per cm³ that give the coefficient the carriers' own sign, and leave the Fermi level within 0.5 eV of the gap.", "Doping only moves the Fermi level in the static crystal's bands, which is crude at 10²¹ per cm³. Phonon drag and polarons are left out, and whether the crystal can be so doped or so heated isn't calculated.", "The remaining notes are on the crystal's structure and ground state.", "The gap in r²SCAN is typically 20 to 30% too narrow, by our tests."], "values": {"net_doping_per_cm3": [1e+18, 1e+19, 1e+20, 1e+21], "seebeck_coefficient_microvolt_per_K": {"300 K": [-682, -484, -289, -116], "600 K": [-758, -559, -362, -168], "900 K": [-786, -588, -390, -190]}, "seebeck_coefficient_with_scattering_by_density_of_states_microvolt_per_K": {"300 K": [-627, -429, -234, -68], "600 K": [-717, -519, -322, -140], "900 K": [-772, -574, -376, -188]}, "seebeck_coefficient_by_axis_microvolt_per_K": {"a": {"300 K": [-686, -488, -293, -120], "600 K": [-762, -564, -366, -172], "900 K": [-790, -592, -393, -194]}, "c": {"300 K": [-668, -470, -274, -98], "600 K": [-740, -542, -344, -150], "900 K": [-770, -571, -373, -174]}}, "conductivity_over_relaxation_time_1e18_per_ohm_m_s": {"300 K": [0.013, 0.13, 1.3, 11], "600 K": [0.01, 0.1, 1.0, 9.1], "900 K": [0.0081, 0.081, 0.8, 7.4]}, "conductivity_over_relaxation_time_by_axis_1e18_per_ohm_m_s": {"a": {"300 K": [0.015, 0.15, 1.5, 13], "600 K": [0.012, 0.12, 1.2, 11], "900 K": [0.0099, 0.099, 0.98, 9.1]}, "c": {"300 K": [0.0092, 0.092, 0.9, 7.1], "600 K": [0.0062, 0.062, 0.61, 5.2], "900 K": [0.0046, 0.046, 0.45, 4.0]}}, "fermi_level_above_the_conduction_band_bottom_eV": {"300 K": [-0.14, -0.08, -0.02, 0.07], "600 K": [-0.34, -0.22, -0.1, 0.03], "900 K": [-0.56, -0.39, -0.21, -0.01]}, "conductivity_mass_in_electron_masses": {"300 K": [2.2, 2.2, 2.2, 2.5], "600 K": [2.8, 2.8, 2.8, 3.1], "900 K": [3.5, 3.5, 3.5, 3.8]}, "seebeck_mass_in_electron_masses": {"300 K": [4.3, 4.3, 4.3, 4.3], "600 K": [3.9, 3.9, 3.9, 3.6], "900 K": [3.2, 3.2, 3.2, 2.9]}, "highest_power_factor_over_relaxation_time_1e10_W_per_m_K2_s": {"300 K": 16, "600 K": 26, "900 K": 27}, "doping_at_that_power_factor_per_cm3": {"300 K": 6e+20, "600 K": 8e+20, "900 K": 1e+21}, "seebeck_coefficient_at_that_power_factor_microvolt_per_K": {"300 K": -152, "600 K": -184, "900 K": -194}, "gap_of_these_bands_eV": 5.0}, "structure": {"cell": {"a": 4.888, "c": 24.153}, "sites": [["Al", "6c", 0, 0, 0.4305], ["Sn", "3a", 0, 0, 0], ["B", "6c", 0, 0, 0.2648], ["O", "3b", 0, 0, 0.5], ["O", "18f", 0.0306, 0.6147, 0.9335]], "relaxed_in": "r²SCAN", "starting_structure": "a calculated one from the Open Quantum Materials Database"}, "ground_state": {"method": "r²SCAN", "program": "dft", "energy_above_hull_meV_per_atom": 118, "magnetic_order": "none"}, "notes_on_the_results": {"notes": ["The bands are r²SCAN's, corrected by a fit to HSE06's own levels at 55 k-points. Near the edges the fit misses a point that is left out of it by about 1 meV, on average.", "The bands have a gap of 5.00 eV, against a gap of 4.20 eV in r²SCAN with spin–orbit coupling.", "Within 0.3 eV of their bottom, the conduction bands have minima at the zone-boundary point k = (0.5, 0, 0.5) (3 valleys). Here k is in the reciprocal axes of the conventional cell. Valleys with a barrier of under 15 meV between them count as one. Where two bands cross, the interpolation can make the crossing look like a valley.", "The sums count the calculated bands' states within 1.2 eV of the band edges, with BoltzTraP2's limit on the Fermi function's argument (fd._FD_XMAX) set to 60. For the second set, our script finds the mean squared velocity at each energy in bins of 0.005 meV, on up to eight randomly shifted k-meshes.", "BoltzTraP2 interpolated the bands from 367 k-points that symmetry leaves distinct, and misses further points near the edges by about 1 meV. The crystal's lattice planes lie up to 8.1 Å apart, so each k-point near a band edge was put on a line of 16 across the zone, at right angles to those planes. As a check, the sums were repeated with lines of half as many, and with a Fourier series that is smoother from one line to the next, each time with other random shifts. That changes the given tables of Seebeck coefficients and conductivities by 1% or less, with a coefficient's size taken as at least 86 μV/K and at most 500."]}, "run_times": {"this_property": ["r²SCAN+SOC single point with band energies, 4 runs (12 atoms, 64 k-points): from 8 s (bands at 8 k-points) to 31 s (bands at 114 k-points) on 16 vCPUs (Intel Xeon), summing to 63 s.", "Gaussian-process model of a hybrid's correction to the bands, 3 runs: 1 to 2 s each on 4 vCPUs (AMD EPYC), summing to 4 s.", "HSE06+SOC single point with band energies, 2 runs (12 atoms, 32 k-points, light settings): 3.6 min (bands at 20 k-points) and 5.2 min (bands at 27 k-points) on 16 vCPUs (Intel Xeon).", "r²SCAN+SOC single point with band energies, 2 runs (12 atoms, 64 k-points): 49 s (bands at 135 k-points) and 52 s (bands at 136 k-points) on 16 vCPUs (Intel Xeon).", "BoltzTraP2, band interpolation and Boltzmann transport, 3 runs (12 atoms, 12 bands): from 23 s (367 irreducible k-points) to 29 s (187 irreducible k-points) on 4 vCPUs (AMD EPYC), summing to 80 s.", "BoltzTraP2, band interpolation and search for valleys (12 atoms, 12 bands, 102 irreducible k-points): 2 s on 4 vCPUs (AMD EPYC).", "Together these used 3.2 vCPU-hours."]}}